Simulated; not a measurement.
{"material": "amorphous Zr₀.₈Sr₀.₂O₁.₈ on monolayer MoS₂", "family": "amorphous insulators on monolayer channels", "design": {"channel": "MoS2", "host": "Zr", "guest": "Sr", "share": 0.2, "nitrogen": 0}, "what": "one periodic stack of amorphous Zr₀.₈Sr₀.₂O₁.₈ and monolayer MoS₂, with two interfaces", "formula": "Mo12Sr8Zr32H8O76S24", "method": "A stack is periodic, with one perfect trigonal prismatic sheet of 12 formula units between the two faces of a film of the insulator. The film was melted and quenched alone by the learned potential PET-MAD, with every mass set to 25 u, and four hydrogens on each face, which extra anions balance (two H₂O in an oxide). Restraints kept it within 21 Å, the anions apart, and each hydrogen on an anion near its face. That potential, with D3's dispersion, laid the sheet on the film and set the stack's height. Then r²SCAN+rVV10 relaxed its atoms for up to about eight steps at Γ, and r²SCAN at one other k-point lined up the sheet and the film's middle by the potentials at their atoms. The insulator's edges are medians over 6 cells of the glass alone, which PET-MAD quenched and r²SCAN relaxed. They are from PBE0 with 1/ε∞ of exact exchange, in one snapshot of PET-MAD's zero-point and 300 K vibrations. The sheet is cut from the 2H crystal, as r²SCAN+rVV10 relaxes that. Its edges are the free sheet's in HSE06, each moved as spin–orbit coupling moves r²SCAN's. The code is our DFT code, but for the crystal, the spin–orbit shifts and the glass's ε∞, which are VASP's.", "check_against_measurements": {"summary": "This method failed its check, against 20 barriers for holes by photoemission on MoS₂ and WS₂ of one or more layers. A change of insulator was 1.31 eV off (root mean square), where 0.5 was allowed and predicting no change gives 1.28. The values were 1.0 eV off, and the worst, one each of TiO₂ and ZnO, 2.5 eV. Three changes of channel on silica were 0.95 eV off, against 0.57. Six conduction edges by internal photoemission were from 0.4 eV too low to 1.4 eV too high. These figures are from before hydrogen was tethered to the anions in the melt. The channel's gap, which the barrier for electrons subtracts, is unchecked, as are the density, the permittivity and the bonds.", "properties": {}}, "caveats": ["The barriers rest on the dipoles of the film's faces, which the potential and the assumed amount of hydrogen set, and the standard errors leave that out. The potential feels no long-range field, and nothing keeps a film unpolarised. So a stack's barriers are for the film's middle, between faces whose own can differ by 2 eV. An insulator that is grown on a sheet may meet it quite differently, and its screening of the sheet's gap isn't included.", "A stack has a gap if r²SCAN gives it over 0.3 eV at its one k-point. The others are averaged in, and the mean is unsound if they are the majority.", "By our own rule, a cell is partly crystallised if its cations' strongest Bragg peak is over half a perfect crystal's. Glassy ones have 0.15 to 0.4 of it, and some lie between.", "The hybrid's gaps of these glasses can miss those of real films by about 2 eV either way. Silica's is 9.9 eV against a measured 8.9 (Afanas'ev and Stesmans, 2000).", "The quick quench leaves defects in some films, such as molecules of water, or silicon with under four anions."], "against_photoemission": "This very pair wasn't compared. In the check's ZrO₂ on monolayer MoS₂, the barrier for holes is 1.51 eV below one group's measured value. In the check's ZrO₂ on multilayer MoS₂, the barrier for holes is 0.23 eV above one group's measured value. Those two groups' measurements conflict by about 1.7 eV, once the calculated change with thickness is allowed for. This design may miss by another amount.", "this_stack": {"electron_barrier_ev": 2.875, "hole_barrier_ev": 0.862, "r2scan_gap_at_one_k_point_ev": 2.099}, "mean_of_all_stacks": {"electron_barrier_ev": 2.738, "hole_barrier_ev": 1.001, "percent_with_a_gap": 100.0}, "partly_crystallised": false, "strongest_bragg_peak_of_the_cations": 0.232, "closest_pair_across_without_hydrogen": {"atoms": "S–O", "angstrom": 3.07}, "hydrogens_on_no_anion": 0, "oxygens_with_two_or_more_hydrogens": 1, "quench_ps": 13.8, "structure_from_learned_potential": {"lattice_angstrom": [[11.0, 0.0, 0.0], [-5.5, 9.526, 0.0], [0.0, 0.0, 25.887]], "sites_fractional": [["Mo", 0.1628, 0.6533, 0.0617], ["S", 0.8299, 0.3213, 0.0022], ["S", 0.8286, 0.3194, 0.1224], ["Mo", 0.3279, 0.9861, 0.0611], ["S", 0.996, 0.6532, 0.0019], ["S", 0.9972, 0.6548, 0.122], ["Mo", 0.1638, 0.1546, 0.0612], ["S", 0.8292, 0.8199, 0.0016], ["S", 0.8298, 0.8214, 0.1218], ["Mo", 0.3292, 0.4871, 0.062], ["S", 0.9968, 0.1551, 0.0015], ["S", 0.9977, 0.1538, 0.1216], ["Mo", 0.4961, 0.8202, 0.0611], ["S", 0.1631, 0.4871, 0.002], ["S", 0.1633, 0.4877, 0.1221], ["Mo", 0.496, 0.3222, 0.0616], ["S", 0.1626, 0.9875, 0.0011], ["S", 0.1647, 0.9893, 0.1208], ["Mo", 0.6632, 0.6539, 0.062], ["S", 0.3301, 0.322, 0.0015], ["S", 0.3289, 0.3208, 0.1218], ["Mo", 0.8306, 0.9874, 0.0613], ["S", 0.4965, 0.653, 0.0019], ["S", 0.4963, 0.6545, 0.1219], ["Mo", 0.663, 0.1534, 0.0617], ["S", 0.3288, 0.8196, 0.0013], ["S", 0.3297, 0.8209, 0.1209], ["Mo", 0.8293, 0.4876, 0.0623], ["S", 0.4956, 0.1535, 0.0025], ["S", 0.4946, 0.1541, 0.1207], ["Mo", 0.997, 0.8211, 0.0616], ["S", 0.6638, 0.4885, 0.0019], ["S", 0.6626, 0.488, 0.1221], ["Mo", 0.9969, 0.3209, 0.0622], ["S", 0.6633, 0.9875, 0.0012], ["S", 0.6636, 0.9861, 0.1207], ["O", 0.9189, 0.8974, 0.7125], ["O", 0.5197, 0.9431, 0.8602], ["O", 0.5623, 0.1794, 0.7742], ["Zr", 0.7899, 0.1742, 0.2572], ["O", 0.9648, 0.3622, 0.6102], ["O", 0.8198, 0.9158, 0.5279], ["O", 0.2085, 0.7387, 0.5844], ["Sr", 0.3238, 0.0374, 0.4791], ["O", 0.8636, 0.6271, 0.3097], ["O", 0.6502, 0.8614, 0.7661], ["O", 0.4349, 0.912, 0.7524], ["Zr", 0.495, 0.8389, 0.4399], ["O", 0.5759, 0.2946, 0.8946], ["O", 0.5701, 0.8038, 0.3698], ["O", 0.6785, 0.5458, 0.5009], ["O", 0.8413, 0.5037, 0.8192], ["Sr", 0.4862, 0.4268, 0.6877], ["Zr", 0.4058, 0.5845, 0.361], ["Zr", 0.5803, 0.4133, 0.4364], ["Zr", 0.2797, 0.187, 0.3351], ["O", 0.1875, 0.9478, 0.5614], ["O", 0.112, 0.0726, 0.4872], ["Zr", 0.04, 0.9373, 0.4205], ["O", 0.0802, 0.9929, 0.3339], ["Zr", 0.1374, 0.5596, 0.6338], ["O", 0.5947, 0.8137, 0.663], ["O", 0.715, 0.0996, 0.7183], ["O", 0.8276, 0.0253, 0.2271], ["O", 0.4585, 0.4143, 0.5938], ["O", 0.5564, 0.747, 0.4937], ["Zr", 0.9072, 0.7144, 0.6704], ["O", 0.0442, 0.9008, 0.2336], ["Sr", 0.582, 0.8195, 0.2604], ["Sr", 0.0862, 0.5973, 0.4299], ["O", 0.2411, 0.1296, 0.4085], ["Zr", 0.1068, 0.3762, 0.3011], ["O", 0.0143, 0.4661, 0.3488], ["O", 0.5469, 0.2531, 0.4864], ["O", 0.3236, 0.6627, 0.4145], ["O", 0.7152, 0.2738, 0.3982], ["Zr", 0.0249, 0.2248, 0.6348], ["O", 0.3442, 0.8353, 0.246], ["O", 0.5008, 0.9708, 0.5008], ["Sr", 0.6677, 0.3829, 0.571], ["O", 0.9188, 0.7994, 0.5964], ["O", 0.7184, 0.6242, 0.6975], ["O", 0.7083, 0.0102, 0.4371], ["Zr", 0.9838, 0.0269, 0.27], ["O", 0.3478, 0.0763, 0.6882], ["Zr", 0.543, 0.1374, 0.3432], ["O", 0.6336, 0.3246, 0.6625], ["O", 0.2119, 0.4106, 0.6531], ["Zr", 0.2933, 0.9264, 0.6241], ["Zr", 0.8263, 0.443, 0.3415], ["Zr", 0.6192, 0.0244, 0.7952], ["O", 0.2886, 0.7472, 0.6777], ["Zr", 0.7884, 0.9983, 0.3691], ["O", 0.9585, 0.5935, 0.6225], ["O", 0.3739, 0.5555, 0.741], ["O", 0.0692, 0.4859, 0.7105], ["O", 0.4752, 0.0151, 0.4061], ["Zr", 0.0173, 0.5308, 0.7818], ["O", 0.2701, 0.2621, 0.7375], ["Zr", 0.4563, 0.7522, 0.7197], ["Zr", 0.1432, 0.0666, 0.7091], ["O", 0.8405, 0.0422, 0.6237], ["O", 0.9798, 0.0991, 0.4074], ["Sr", 0.7842, 0.692, 0.7838], ["O", 0.3577, 0.0686, 0.3072], ["O", 0.9882, 0.6774, 0.7385], ["O", 0.5833, 0.0577, 0.2245], ["Zr", 0.7809, 0.9636, 0.6959], ["Zr", 0.728, 0.6731, 0.3473], ["O", 0.0677, 0.3816, 0.8016], ["Zr", 0.9928, 0.3708, 0.5308], ["O", 0.5741, 0.4532, 0.7965], ["O", 0.283, 0.5628, 0.2994], ["Sr", 0.1434, 0.82, 0.3062], ["O", 0.0083, 0.1703, 0.7112], ["O", 0.9653, 0.8019, 0.4923], ["O", 0.7682, 0.5349, 0.399], ["O", 0.1589, 0.9694, 0.7737], ["O", 0.7848, 0.2321, 0.5254], ["Zr", 0.5604, 0.1451, 0.6914], ["O", 0.4908, 0.297, 0.3661], ["O", 0.2475, 0.3622, 0.3699], ["Zr", 0.6565, 0.3313, 0.8265], ["Zr", 0.6581, 0.1538, 0.465], ["O", 0.2115, 0.5164, 0.5611], ["O", 0.5557, 0.6042, 0.3055], ["Sr", 0.6219, 0.9183, 0.5712], ["O", 0.5583, 0.5732, 0.408], ["O", 0.6571, 0.0395, 0.3185], ["O", 0.1182, 0.0992, 0.6289], ["O", 0.3457, 0.3672, 0.4823], ["O", 0.9741, 0.5407, 0.5154], ["O", 0.7741, 0.2127, 0.8308], ["O", 0.9213, 0.1633, 0.3166], ["O", 0.8047, 0.8706, 0.3106], ["O", 0.8188, 0.8229, 0.4089], ["O", 0.0675, 0.3708, 0.4601], ["O", 0.7047, 0.2934, 0.2925], ["Zr", 0.1743, 0.3789, 0.7397], ["O", 0.0869, 0.235, 0.5538], ["Zr", 0.0144, 0.9973, 0.5567], ["O", 0.9759, 0.3525, 0.2449], ["Zr", 0.3061, 0.4005, 0.5549], ["O", 0.5027, 0.0238, 0.6236], ["Zr", 0.2127, 0.8415, 0.7458], ["Zr", 0.7357, 0.7428, 0.4825], ["O", 0.1341, 0.8301, 0.4048], ["O", 0.1267, 0.8691, 0.6737], ["O", 0.1681, 0.2252, 0.2761], ["O", 0.191, 0.6993, 0.7997], ["Zr", 0.1565, 0.2563, 0.4411], ["Zr", 0.0256, 0.7203, 0.555], ["H", 0.5622, 0.0963, 0.1946], ["H", 0.4208, 0.9336, 0.2384], ["H", 0.3117, 0.7944, 0.2121], ["H", 0.0218, 0.8649, 0.1989], ["H", 0.4287, 0.8716, 0.8715], ["H", 0.876, 0.2566, 0.8271], ["H", 0.4758, 0.4207, 0.801], ["H", 0.5323, 0.2265, 0.9217]]}, "structure_after_r2scan": {"lattice_angstrom": [[11.0, 0.0, 0.0], [-5.5, 9.526, 0.0], [0.0, 0.0, 25.887]], "sites_fractional": [["Mo", 0.1624, 0.6287, 0.0589], ["S", 0.8299, 0.2967, 0.999], ["S", 0.8284, 0.2946, 0.1199], ["Mo", 0.3288, 0.9622, 0.0583], ["S", 0.9954, 0.6288, 0.9989], ["S", 0.9966, 0.6299, 0.1197], ["Mo", 0.1638, 0.1303, 0.0585], ["S", 0.8297, 0.7962, 0.9989], ["S", 0.8305, 0.7973, 0.1197], ["Mo", 0.3293, 0.4631, 0.0591], ["S", 0.9964, 0.1304, 0.9987], ["S", 0.998, 0.1298, 0.1194], ["Mo", 0.4971, 0.7967, 0.0585], ["S", 0.1623, 0.4622, 0.9988], ["S", 0.163, 0.4629, 0.1197], ["Mo", 0.4967, 0.2979, 0.0584], ["S", 0.1624, 0.9626, 0.9981], ["S", 0.1645, 0.9641, 0.1186], ["Mo", 0.6636, 0.6299, 0.0596], ["S", 0.3301, 0.2976, 0.9981], ["S", 0.3299, 0.2966, 0.1192], ["Mo", 0.8302, 0.9635, 0.0591], ["S", 0.4971, 0.6294, 0.9988], ["S", 0.4962, 0.6304, 0.1196], ["Mo", 0.6632, 0.1289, 0.0588], ["S", 0.3292, 0.7951, 0.9982], ["S", 0.3295, 0.796, 0.1185], ["Mo", 0.8291, 0.4627, 0.0596], ["S", 0.4961, 0.1291, 0.9988], ["S", 0.4951, 0.1303, 0.1179], ["Mo", 0.9968, 0.7965, 0.0591], ["S", 0.6645, 0.465, 0.999], ["S", 0.6623, 0.4626, 0.1198], ["Mo", 0.9963, 0.2962, 0.0595], ["S", 0.664, 0.9632, 0.9982], ["S", 0.6632, 0.9623, 0.119], ["O", 0.9194, 0.9051, 0.7133], ["O", 0.5224, 0.9548, 0.8608], ["O", 0.5733, 0.1947, 0.7743], ["Zr", 0.7932, 0.1816, 0.2585], ["O", 0.9564, 0.3685, 0.6117], ["O", 0.8141, 0.9173, 0.5279], ["O", 0.2064, 0.7429, 0.5842], ["Sr", 0.3227, 0.049, 0.482], ["O", 0.8663, 0.6357, 0.3065], ["O", 0.6485, 0.867, 0.7674], ["O", 0.4399, 0.927, 0.7531], ["Zr", 0.4942, 0.848, 0.4386], ["O", 0.5825, 0.296, 0.8966], ["O", 0.5728, 0.8086, 0.3698], ["O", 0.6819, 0.5494, 0.4999], ["O", 0.8517, 0.5142, 0.8211], ["Sr", 0.4935, 0.4404, 0.692], ["Zr", 0.4095, 0.5882, 0.3629], ["Zr", 0.5982, 0.4198, 0.4343], ["Zr", 0.2804, 0.1948, 0.3368], ["O", 0.1816, 0.9525, 0.5633], ["O", 0.1068, 0.0772, 0.4889], ["Zr", 0.0406, 0.9452, 0.4222], ["O", 0.0825, 0.0014, 0.3343], ["Zr", 0.1322, 0.5634, 0.6337], ["O", 0.5836, 0.8132, 0.6646], ["O", 0.7146, 0.1017, 0.7167], ["O", 0.8316, 0.0351, 0.2271], ["O", 0.4599, 0.4239, 0.5984], ["O", 0.5567, 0.7554, 0.4907], ["Zr", 0.9067, 0.7215, 0.6715], ["O", 0.0437, 0.9071, 0.2328], ["Sr", 0.5794, 0.8248, 0.2654], ["Sr", 0.0866, 0.6073, 0.4315], ["O", 0.2419, 0.1391, 0.4105], ["Zr", 0.1113, 0.3854, 0.3028], ["O", 0.0194, 0.4781, 0.3494], ["O", 0.5446, 0.2605, 0.4868], ["O", 0.3241, 0.6699, 0.4132], ["O", 0.7095, 0.2922, 0.4007], ["Zr", 0.0067, 0.2254, 0.6364], ["O", 0.3502, 0.8468, 0.245], ["O", 0.499, 0.9773, 0.5008], ["Sr", 0.6605, 0.3871, 0.5723], ["O", 0.9118, 0.8024, 0.5975], ["O", 0.7214, 0.6391, 0.7019], ["O", 0.7089, 0.0225, 0.4362], ["Zr", 0.9873, 0.0358, 0.2705], ["O", 0.3455, 0.0695, 0.6926], ["Zr", 0.5444, 0.1482, 0.3441], ["O", 0.6304, 0.3299, 0.6645], ["O", 0.2033, 0.4088, 0.6514], ["Zr", 0.2906, 0.929, 0.6246], ["Zr", 0.8328, 0.4556, 0.3395], ["Zr", 0.6245, 0.0342, 0.795], ["O", 0.2856, 0.7571, 0.6785], ["Zr", 0.793, 0.0063, 0.3702], ["O", 0.9584, 0.6016, 0.6241], ["O", 0.3695, 0.5606, 0.7411], ["O", 0.0709, 0.4928, 0.7107], ["O", 0.4751, 0.0242, 0.4063], ["Zr", 0.0284, 0.5457, 0.7823], ["O", 0.2706, 0.269, 0.7366], ["Zr", 0.4483, 0.7578, 0.7219], ["Zr", 0.1398, 0.0752, 0.7086], ["O", 0.8357, 0.0342, 0.6243], ["O", 0.9811, 0.1055, 0.408], ["Sr", 0.799, 0.709, 0.7876], ["O", 0.36, 0.0768, 0.3076], ["O", 0.9935, 0.6887, 0.7392], ["O", 0.5916, 0.0702, 0.2213], ["Zr", 0.772, 0.9569, 0.6967], ["Zr", 0.7334, 0.683, 0.3467], ["O", 0.0725, 0.3923, 0.8023], ["Zr", 0.9873, 0.3741, 0.531], ["O", 0.5856, 0.4703, 0.8014], ["O", 0.2893, 0.5694, 0.2999], ["Sr", 0.1477, 0.8294, 0.307], ["O", 0.0046, 0.1752, 0.7126], ["O", 0.962, 0.806, 0.4925], ["O", 0.7847, 0.553, 0.3977], ["O", 0.1536, 0.9777, 0.7744], ["O", 0.7782, 0.2387, 0.5273], ["Zr", 0.5598, 0.1487, 0.6916], ["O", 0.4907, 0.3067, 0.3651], ["O", 0.2472, 0.37, 0.3717], ["Zr", 0.666, 0.3432, 0.8274], ["Zr", 0.6553, 0.1601, 0.4664], ["O", 0.2034, 0.5152, 0.5621], ["O", 0.5598, 0.6108, 0.3062], ["Sr", 0.6152, 0.918, 0.5714], ["O", 0.5646, 0.5764, 0.4084], ["O", 0.6593, 0.0484, 0.3196], ["O", 0.1211, 0.1168, 0.6288], ["O", 0.3259, 0.3633, 0.4922], ["O", 0.9734, 0.5479, 0.517], ["O", 0.7804, 0.2202, 0.8313], ["O", 0.9254, 0.1713, 0.3173], ["O", 0.8073, 0.8794, 0.3104], ["O", 0.8201, 0.8312, 0.4089], ["O", 0.0574, 0.3727, 0.4598], ["O", 0.7064, 0.2998, 0.2931], ["Zr", 0.1722, 0.3827, 0.7394], ["O", 0.0628, 0.2311, 0.5557], ["Zr", 0.0071, 0.0025, 0.5583], ["O", 0.9778, 0.3621, 0.2469], ["Zr", 0.2903, 0.3909, 0.5656], ["O", 0.5006, 0.0344, 0.622], ["Zr", 0.2168, 0.859, 0.7451], ["Zr", 0.7332, 0.7451, 0.4819], ["O", 0.135, 0.8391, 0.4047], ["O", 0.1229, 0.8807, 0.673], ["O", 0.1713, 0.234, 0.2768], ["O", 0.2042, 0.7148, 0.7978], ["Zr", 0.1569, 0.2648, 0.4441], ["Zr", 0.0218, 0.7269, 0.556], ["H", 0.5637, 0.1253, 0.2008], ["H", 0.4258, 0.9442, 0.2358], ["H", 0.3157, 0.8007, 0.2119], ["H", 0.9905, 0.8433, 0.2055], ["H", 0.4287, 0.8777, 0.8659], ["H", 0.8825, 0.2662, 0.8275], ["H", 0.4888, 0.4426, 0.8078], ["H", 0.5213, 0.2036, 0.9102]]}, "definitions": "The barrier for holes is the channel's valence edge less the insulator's, and that for electrons is the insulator's conduction edge less the channel's. By our own rule, the glass's valence edge passes over one filled level for every 20 anions, which in oxides usually puts it 0.2 to 0.7 eV under the highest, and with nitrogen can put it further. Its conduction edge passes over up to as many empty levels that are spread over fewer than ten atoms.", "run_times": ["r²SCAN and HSE06 on the channel in our DFT code, 2 runs (3 to 12 atoms): 8 to 30 s each on 16 vCPUs (AMD EPYC, Intel Xeon).", "melt, quench and vibrations of the glass with PET-MAD, 6 runs (98 atoms): 1,783 to 4,442 s each on 4 vCPUs (AMD EPYC).", "r²SCAN relaxation of the glass in our DFT code, 6 runs (98 atoms): 86 to 854 s each on 16 vCPUs (AMD EPYC).", "levels of the glass in our DFT code, once with HSE06 and twice with dielectric-dependent PBE0, 6 runs (98 atoms): 192 to 297 s each on 16 vCPUs (AMD EPYC, Intel Xeon).", "melt and quench of the film with PET-MAD, 16 runs (124 atoms): 1,060 to 4,736 s each on 4 vCPUs (AMD EPYC, Intel Xeon).", "relaxation of the sheet on the film with PET-MAD and D3, 16 runs (160 atoms): 455 to 1,430 s each on 4 vCPUs (AMD EPYC, Intel Xeon).", "r²SCAN+rVV10 relaxation of the stack in our DFT code, 16 runs (160 atoms): 55 to 274 s each on 16 vCPUs (AMD EPYC, Intel Xeon)."]}